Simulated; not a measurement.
{"formula": "KHgI3", "space_group": "Pna2_1", "property": "lattice thermal conductivity", "of": {"temperature_K": 300}, "method": {"name": "the phonons' Boltzmann equation with three-phonon, four-phonon and isotope scattering, and wave-like tunnelling between branches, on forces from r²SCAN+rVV10", "program": "The DFT code, phono3py 4.13 and FourPhonon 1.3, with our own scripts for the force constants", "known_error": "In our tests near 300 K, some in PBEsol, crystals that were too anharmonic for this method or had imaginary modes came out at 0.3 to 4 times the measured value."}, "notes": ["The crystal is taken as perfectly ordered, and any mixing of its elements on one kind of site, as in a solid solution, would usually lower the conductivity, and greatly if their masses differ widely.", "An element's sites are numbered in the order in which the structure lists them.", "Wavevectors q are in the reciprocal axes of the conventional cell.", "The values leave out spin–orbit coupling.", "The remaining notes are on the crystal's structure and ground state.", "The gap of a halide in r²SCAN+rVV10 is typically 25 to 35% too narrow, by our tests.", "With spin–orbit coupling a gap in r²SCAN+rVV10 is usually too narrow, so it needn't be nearer the real one than the gap without."], "caution": "Some of these results are doubtful; see the notes after them.", "structure": {"cell": {"a": 8.439, "b": 8.252, "c": 11.653}, "sites": [["K", "4a", 0.1147, 0.0806, 0], ["Hg", "4a", 0.3262, 0.1412, 0.3404], ["I", "4a", -0.0558, 0.6861, 1.0063], ["I", "4a", 0.308, 0.3452, 0.8007], ["I", "4a", 0.2757, 0.3804, 0.1791]], "relaxed_in": "r²SCAN+rVV10", "starting_structure": "a calculated one from the Materials Project"}, "values": {"conductivity_W_per_m_K": null}, "ground_state": {"method": "r²SCAN+rVV10", "program": "dft", "energy_above_hull_meV_per_atom": 1, "magnetic_order": "none"}, "notes_on_the_results": {"notes": ["The conductivity isn't settled, since in displacements as large as thermal motion's at 300 K the cubic forces are 30.6% of the harmonic ones, and we trust force constants of the lattice at rest only up to 30%. The fitted force constants give no imaginary phonon.", "Its phonons' widths are on average 25.4% of their frequencies, counting none as over 100%, where we trust this perturbation theory only up to 8%. Without four-phonon scattering, whose calculated rates are unsure once they are so high, the mean width would be 12.4%. The solution itself came to 0.14 W/(m K), as a mean over directions. That and the figures below may be far off, and count as no values. In our tests, crystals that were too anharmonic mostly came out at 0.4 to 0.9 times their measured conductivities, but CuI at 4 times. The force constants were fitted to the forces in 70 randomly displaced supercells, with Born charges found by perturbation theory with r²SCAN.", "By direction, the solution came to 0.15 W/(m K) along a, 0.13 along b and 0.14 along c.", "The heat capacity is 1.01 MJ/(m³ K). In displacements as large as classical thermal motion's, the cubic forces are 31% of the harmonic ones. The strongest bonds set that figure, which says little of a loosely held atom. Over all the modes, most of which carry little heat, the phonons' widths are on average 25.4% of their frequencies, and would be 12.4% without four-phonon scattering. Four-phonon collisions make 53% of the scattering of those that carry the heat.", "Half of the heat is carried by phonons below 14 cm⁻¹, and nine tenths below 56, in a spectrum that reaches 154 and whose widest gap runs from 70 to 87. Half is carried by free paths of over 0.76 nm, in modes that hold 1.6% of the heat capacity. Half is carried by phonons that are faster than 0.70 km/s, and half by those that live longer than 1.1 ps. These medians follow whichever modes still carry the heat, so more scattering can raise them.", "By frequency, in steps of 10 cm⁻¹ from zero, the shares of the heat are 24, 42, 10, 7, 5, 4, 2, 0, 0 and 2%, with 4% above 100. By branch, counted from the lowest at each wavevector, the first 6 carry 15, 23, 11, 8, 3 and 6%, and the other 54 together 33%.", "These are the 8 modes with the largest shares of the heat on this mesh of 315 wavevectors, each with its number of equivalent wavevectors, its frequency, speed and lifetime, and their joint share: branch 3 at q = (1/7, 0, 0), ×2, 10 cm⁻¹, 1.7 km/s, 8.1 ps, 6.8%; branch 2 at q = (1/7, 0, 0), ×2, 6 cm⁻¹, 0.99 km/s, 21 ps, 5.7%; branch 4 at q = (0, 0, 1/5), ×2, 11 cm⁻¹, 1.7 km/s, 4.6 ps, 3.8%; branch 2 at q = (1/7, 0, 1/5), ×4, 7 cm⁻¹, 0.91 km/s, 5.5 ps, 2.1%; branch 1 at q = (1/7, 0, 1/5), ×4, 7 cm⁻¹, 0.80 km/s, 6.3 ps, 1.9%; branch 6 at q = (1/7, 1/9, 1/5), ×8, 18 cm⁻¹, 1.3 km/s, 1.3 ps, 1.7%; branch 2 at q = (0, 1/9, 1/5), ×4, 7 cm⁻¹, 0.90 km/s, 4.2 ps, 1.6%; branch 2 at q = (1/7, 1/9, 1/5), ×8, 9 cm⁻¹, 0.91 km/s, 1.8 ps, 1.2%. The modes nearest Γ also stand for the longer waves that the mesh misses, so their shares, and those of the lowest frequencies, depend on the mesh. The four-phonon rates are sampled at random, so the lifetime and share of a mode that is scattered mostly that way can be far off.", "It would be 26% higher without four-phonon scattering, the same with one isotope of each element, and the same by relaxation times, which treat every collision as resisting the flow. Tunnelling between modes gives 83% of it, or 0.12 W/(m K), which is left out of the shares of the heat above. Our own correction for the longest sound waves, which phono3py's mesh samples poorly, gives 2% of the conductivity. In grains of 100 nm, whose walls scatter every phonon, it is 0.14 W/(m K), or 100% as much. That includes 0.12 W/(m K) of tunnelling, which was calculated again with the walls' scattering added to the modes' widths. Of the heat in those grains, tunnelling aside, half is carried below 14 cm⁻¹ and nine tenths below 56, and the lowest three branches carry 48%. With tunnelling, the conductivity within such a grain is 0.15 W/(m K) along a, 0.13 along b and 0.14 along c. Tunnelling isn't calculated again for the mean values without four-phonon scattering and with one isotope of each element, but is held at 0.12 W/(m K).", "By the fitted force constants, the lowest optical mode at Γ is 4 cm⁻¹, with 71% of its kinetic energy on I (33% on I3 and 23% on I2) and 20% on Hg; and the lowest mode of the waves that double the cell, at q = (0, 1/2, 0), is 6 cm⁻¹, with 61% of its kinetic energy on I (24% on I3 and 23% on I2) and 30% on Hg. Under 40 cm⁻¹ the fit can be off by tens of cm⁻¹, and can hide a weak instability. A mode can be low because its atoms are heavy, so these shares needn't show which atom is held most loosely.", "At 300 K its phonons are strongly damped. Heat then also shifts their frequencies, which is left out, and can change the value by a third or more.", "In its harmonic spectrum, by frozen waves, a mode at Γ or on the zone's boundary is too soft, beside the calculation's noise, to be sure of its frequency or that it's real.", "The remaining notes are on the crystal's structure and ground state.", "The crystal's relaxation moved far from the starting structure.", "The ground state's band edges weren't searched for again with spin–orbit coupling, so its gap with that may be too wide."]}, "run_times": {"this_property": ["Drawing of randomly displaced supercells: 1 s on 4 vCPUs (AMD EPYC).", "r²SCAN+rVV10 single point, 62 runs: from 12 s (80 atoms, 1 k-point) to 55 s (100 atoms, 2 k-points) on 16 vCPUs, summing to 22 min.", "r²SCAN+rVV10 single point, 12 runs (60 atoms, 1 k-point): 22 to 29 s each on 4 vCPUs (AMD EPYC), summing to 5.2 min.", "r²SCAN DFPT permittivity and Born charges with their ground state (20 atoms, 24 k-points, further k-points of its own for the field's response): 3.1 min on 4 vCPUs (Intel Xeon 6975P-C).", "phono3py and FourPhonon, phonon Boltzmann transport with three-phonon scattering and randomly sampled four-phonon processes, after a fit of force constants to given forces (20 atoms, 315 three-phonon q-points): 5.2 min on 16 vCPUs (Intel Xeon).", "Together these used 7.8 vCPU-hours."]}}